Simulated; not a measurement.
{"formula": "PaCm4O10", "space_group": "I4/mmm", "property": "magnetic ground state among collinear orders", "method": {"name": "r²SCAN", "program": "dft", "known_error": "On compounds of Ce, Yb and the actinides in our tests, it told rightly whether a magnet has a net moment or is an antiferromagnet in 29 of 41, and gave moments to 30 of 43 that have no magnetic order."}, "notes": ["The moments are spins alone, and a site's is that within a sphere whose radius is about 0.4 of its atom's shortest bond.", "A label such as Cm1 counts that element's sites, in the structure's order.", "The values with spin–orbit coupling rest on a further run, with no atom moved and the spins started along c. All the others leave it out.", "The polarisation is averaged over about 0.1 eV.", "Nearly all the compounds of Cm from which the hull is built are copies of like elements' compounds, so a missing competing phase is likelier than usual.", "Few compounds of Pa have been made, so a missing competing phase is likelier than usual.", "A partly filled 5f shell has several states in r²SCAN, and a calculation can end in one that is up to 0.1 eV per atom above the lowest, with another gap and another ranking of the magnetic orders.", "The moments on curium are the spins alone, without the orbital moment, which opposes the spin and is usually as large or larger. The real moments on curium, and their order, may be quite different, or they may vanish.", "r²SCAN can choose the wrong magnetic order in a metal."], "caution": "Some of these results are doubtful; see the notes after them.", "values": {"magnetic_order": "ferromagnetic", "kind_of_order_is_decided_in_this_method": false, "net_moment_μB_per_formula_unit": 25.0, "magnetisation_T": 1.45, "site_moments_μB": {"Pa": 0.04, "Cm1": 5.96, "Cm2": 6.06, "O1": -0.17, "O3": -0.14}, "spin_polarisation_at_fermi_level_percent": 100, "whole_band_gap_of_the_insulating_spin_eV": 3.34, "with_spin_orbit": {"sizes_of_spin_moments_μB": {"Cm": {"from": 5.72, "to": 5.84}, "O": {"from": 0.02, "to": 0.14}}, "net_spin_moment_μB_per_formula_unit": 24.29}, "without_it_on_the_same_k_points": {"sizes_of_spin_moments_μB": {"Cm": {"from": 5.96, "to": 6.06}, "O": {"from": 0.03, "to": 0.17}}, "net_spin_moment_μB_per_formula_unit": 25.0}, "list_of_orders": [{"order": "parallel spins", "energy_meV_per_magnetic_atom": 0}, {"order": "spins opposed in none of the Cm1–Cm2 pairs at 3.81 Å, none of the Cm1–Cm1 pairs at 3.83 Å and all of the Cm2–Cm2 pairs at 5.58 Å", "energy_meV_per_magnetic_atom": 0.9}, {"order": "spins opposed in none of the Cm1–Cm2 pairs at 3.81 Å, half of the Cm1–Cm1 pairs at 3.83 Å and none of the Cm2–Cm2 pairs at 5.58 Å", "energy_meV_per_magnetic_atom": 14.5}, {"order": "spins opposed in all of the Cm1–Cm2 pairs at 3.81 Å, none of the Cm1–Cm1 pairs at 3.83 Å and none of the Cm2–Cm2 pairs at 5.58 Å", "energy_meV_per_magnetic_atom": 29}]}, "structure": {"cell": {"a": 3.828, "c": 27.337}, "sites": [["Pa", "2a", 0, 0, 0], ["Cm", "4e", 0, 0, 0.2004], ["Cm", "4e", 0, 0, 0.3979], ["O", "4d", 0, 0.5, 0.25], ["O", "8g", 0, 0.5, 0.0468], ["O", "8g", 0, 0.5, 0.1497]], "relaxed_in": "r²SCAN", "starting_structure": "a guess, made by putting other elements into another crystal's structure, with its cell estimated from like compounds, by learned potentials and a fit to DFT's volumes"}, "ground_state": {"method": "r²SCAN", "program": "dft", "energy_above_hull_meV_per_atom": 12}, "notes_on_the_results": {"notes": ["By their coarse meshes of k-points, the list's energies can be several meV off.", "The crystal lies 12 meV per atom above another structure of this formula, one built by analogy in space group C2/m.", "The magnetic order is undecided, since the lowest states are too close to rank with confidence. One of them has opposed spins and no net moment, and the values are for another.", "This is the lowest state found from 19 collinear starts. The list's distances and energies, per Cm, are from rougher runs with fewer k-points, on the structure relaxed from parallel spins. With the full k-points, and relaxed only where that promised a gain, the best other state lies 0.9 meV per Cm higher. The list leaves out further states, from +14.9 up.", "It is a half-metal, with its gap in the minority spin. r²SCAN puts the filled 5f levels of protactinium and curium too high and the empty ones too low, which can close a gap, and then makes its magnetic order and spin polarisation unreliable. Such salts are usually insulators, so the real crystal may well have a gap."]}}